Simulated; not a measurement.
{"formula": "HoAgS2", "space_group": "P4_12_12", "property": "electric field gradients and quadrupole couplings", "method": {"name": "r²SCAN", "program": "our DFT code", "known_error": "In our tests on 74 crystals, 83 quadrupole couplings of various elements lay typically 10% from the measured ones, and within 25% four times in five, though small ones can be far off."}, "notes": ["The gradients are for atoms at rest. Vzz is the tensor's principal value of largest size. A coupling is the size of eQVzz/h, for the isotope's tabulated quadrupole moment Q (Stone, IAEA, INDC(NDS)-0833, 2021). A site's number counts its element's sites in the structure's order.", "Any hyperfine field from the 4f moments of Ho is left out.", "The remaining notes are on the crystal's structure and ground state.", "Ho is calculated as trivalent, with its 4f electrons held in the core, so their moment and levels are left out. Its PAW file is pslibrary's, regenerated with an added f projector that was set by agreement with VASP.", "r²SCAN puts Cu's and Ag's filled d levels too high, so such a compound's gap is typically 0.6 to 1.1 eV too narrow, and can close."], "structure": {"cell": {"a": 7.6, "c": 12.378}, "sites": [["Ag", "8b", 0.0165, 0.2612, 0.1863], ["Ho", "8b", 0.001, 0.2502, 0.628], ["S", "8b", 0.0187, 0.2312, 0.8492], ["S", "8b", 0.0226, 0.2722, 0.4074]], "relaxed_in": "r²SCAN", "starting_structure": "a measured one from the Crystallography Open Database"}, "values": {"sites": {"Ag": {"Vzz_1e21_V_per_m2": -12.4, "asymmetry": 0.46}, "Ho": {"Vzz_1e21_V_per_m2": null}, "S1": {"Vzz_1e21_V_per_m2": 5.71, "asymmetry": 0.16, "Vzz_axis": "towards a neighbouring Ag", "isotope": "33S", "quadrupole_coupling_size_MHz": 9.58, "highest_NQR_line_MHz": 4.81}, "S2": {"Vzz_1e21_V_per_m2": 3.44, "asymmetry": 0.77, "Vzz_axis": "towards a neighbouring Ag", "isotope": "33S", "quadrupole_coupling_size_MHz": 5.78, "highest_NQR_line_MHz": 3.16}}}, "ground_state": {"method": "r²SCAN", "program": "our DFT code", "energy_above_hull_meV_per_atom": 0, "magnetic_order_without_4f_moments": "none"}, "notes_on_the_results": {"notes": ["In 10²¹ V/m², Vzz comes out as −2.41 (asymmetry 0.55) at Ho. That isn't given as a value, since the 4f electrons are frozen as a round shell, which leaves out their own gradient.", "By Löwdin's projections, S1's p orbital along the axis of Vzz holds 1.59 electrons, and the two across it 1.64 each on average; S2's p orbital along the axis of Vzz holds 1.61 electrons, and the two across it 1.64 each on average. These counts move charge from anions to cations, so they compare only between sites with like neighbours, and to about 0.03 electron. In our tests an imbalance of under 0.2 electron followed the gradient poorly.", "The remaining notes are on the crystal's structure and ground state.", "The crystal's relaxation began in space group P2_1 with 32 atoms in the primitive cell, and ended within 0.03 Å of the higher symmetry of space group P4_12_12."]}, "run_times": {"this_property": ["Our DFT code, r²SCAN single point with electric field gradients (32 atoms, 60 k-points): 47 s on 16 vCPUs (Intel Xeon).", "Our DFT code, r²SCAN single point (32 atoms, 60 k-points): 47 s on 16 vCPUs (AMD EPYC).", "Together these used 25 vCPU-minutes."]}}